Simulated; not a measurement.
{"formula": "Sn2O(SO4)", "space_group": "P-42_1c", "property": "point defect", "of": {"defect": "Mg on Sn's site", "site": ["Sn", "8e", 0.0154, 0.2896, 0.757]}, "method": {"name": "r²SCAN supercell at one k-point, searched from several starting structures in PBEsol, corrected for its size, and set against HSE06's band edges", "program": "VASP 6.6.1, with our DFT code for the band edges and the permittivity, and pydefect 0.10.1 for the correction"}, "notes": ["The band edges are HSE06's, by our DFT code, 4.6 eV apart. Aligned by the mean electrostatic potential, HSE06's valence-band top lies 0.38 eV below r²SCAN's, and its conduction-band bottom 0.27 eV above r²SCAN's, whose gap is 3.94 eV with the supercell's settings. These values leave out spin–orbit coupling, which narrows the ground state's gap by 0.02 eV. Unless it is said below, a deep level stays put while those edges move, so its depth changes by that edge's shift.", "An electron that might trap itself beside it wasn't sought. This Mg has its usual valence at a charge of 0, so at −2 the last electrons may be trapped on the host's atoms beside it. This Mg has no valence electron left to give once the defect's charge is 0, so at +2 the further holes are on the host's atoms. Only the nearest neighbours are listed, so longer bonds may be left out.", "The remaining notes are on the crystal's structure and ground state.", "The gap in r²SCAN is typically 20 to 30% too narrow, by our tests."], "caution": "Some of these results are doubtful; see the notes after them.", "values": {"stable_charges": null, "transition_levels": null, "formation_energy_with_fermi_level_at_valence_band_top_eV": null, "formation_energy_with_fermi_level_in_mid_gap_eV": null}, "structure": {"cell": {"a": 10.979, "c": 8.974}, "sites": [["Sn", "8e", 0.005, 0.1618, 0.1337], ["Sn", "8e", 0.0154, 0.2896, 0.757], ["S", "8e", 0.2072, 0.7925, 0.5078], ["O", "8e", 0.0169, 0.1266, 0.8881], ["O", "8e", 0.102, 0.8322, 0.5989], ["O", "8e", 0.1521, 0.321, 0.438], ["O", "8e", 0.1583, 0.7151, 0.0055], ["O", "8e", 0.1653, 0.1871, 0.65]], "relaxed_in": "r²SCAN", "starting_structure": "a calculated one from the Materials Project"}, "ground_state": {"method": "r²SCAN", "program": "our DFT code", "energy_above_hull_meV_per_atom": 164, "magnetic_order": "none"}, "notes_on_the_results": {"notes": ["Charges from +2 to −2 were calculated, in a supercell of 128 atoms whose images lie 14.2 Å apart. There, at one mean-value k-point, away from Γ, VASP relaxed 19 defect structures with PBEsol, and then, with r²SCAN, the best at each charge that the defect held. A relaxation stops, often at its first step in the second functional, once it is predicted to gain under 4 meV more in the first or 8 meV in the second, and that gain is counted. One that runs out of steps may have up to 50 meV left. The size correction (after Kumagai and Oba) uses a static permittivity of 15.7 to 17.3 by axis. Of two sites it is on the one that is lowest at a charge of 0, by 0.50 eV in PBEsol. Its other charges were started only there, and on another site its levels may differ.", "The defect's levels aren't settled, since at a charge of −2 the whole cell rearranged. Started from the same rearrangement, the perfect supercell gains nothing that matters in PBEsol, so the rearrangement is the defect's own, and reaches too far for this cell.", "The study goes on without counting those runs of the defect, so none of the numbers below is settled. As the Fermi level rises through the gap, the defect's charge goes from +2 to +1, then 0, then −1, then −2. (+2/+1) isn't settled: it comes out 0.92 eV above the valence-band top and 3.68 eV below the conduction-band bottom, but would move towards the trapped hole's level by as much as that one is too deep. The crossing (+2/0) doesn't depend on that, and lies 1.10 eV above the valence-band top. (+1/0) lies 1.29 eV above the valence-band top and 3.30 eV below the conduction-band bottom: its hole traps itself on a single Sn (one with 4 O neighbours). That comes from the closed shell's own orbital, counted from the band edge, which avoids the self-interaction that spreads such a carrier. This level moves with that edge, so HSE06's shift is no part of its depth. This study doesn't try the perfect crystal, which may trap a hole as deeply by itself. (0/−1) lies 3.90 eV above the valence-band top and 0.69 eV below the conduction-band bottom. (−1/−2) lies 4.38 eV above the valence-band top and 0.21 eV below the conduction-band bottom.", "At a charge of 0, it has 5 O at 1.97 to 2.10 Å, where Sn had 4 O at 2.14 to 2.50 Å, and lies 0.4 Å off the site, and 2 O atoms have moved 1.2 Å towards the defect's site. At a charge of −1, with one unpaired electron and 63% of the atoms' spin on one Sn, it has 5 O at 1.98 to 2.10 Å, where Sn had 4 O at 2.14 to 2.50 Å, and lies 0.4 Å off the site, and 2 O atoms have moved 1.7 Å towards the defect's site. At a charge of +2, it has 5 O at 2.00 to 2.10 Å, where Sn had 4 O at 2.14 to 2.50 Å, and lies 0.7 Å off the site, and 2 O atoms have moved 2.1 to 2.4 Å off their sites. At a charge of −2, it has 4 O at 1.93 to 2.06 Å, where Sn had 4 O at 2.14 to 2.50 Å, and lies 0.5 Å off the site, and one Sn atom has moved 1.0 Å towards the defect's site. At a charge of +1 the defect has the trapped hole. 56% of its orbital is on one Sn, with 23% in all on three O nearby. The Sn's 4 bonds to O, of 2.21 to 2.54 Å, shorten by between 0.12 and 0.23 Å. The Sn moves 0.27 Å relative to those neighbours.", "Formation energy, not settled: 0.97 eV with the Fermi level in mid-gap (−1.23 eV at the valence-band top and 0.07 eV at the conduction-band bottom), under the conditions of growth that favour the defect most, with chemical potentials, counted from the elements at 0 K, of −6.24 eV for Mg and −2.16 eV for Sn, in equilibrium with elemental S, solid SnO₂ from the Materials Project, solid Sn(SO₄)₂ from the Materials Project and solid MgSn(SO₄)₃ from the Materials Project. Where the energy is below zero, the defect would form until it had moved the Fermi level. These energies put the crystal 164 meV per atom above its competing phases of other formulas, so it is taken as level with them, which narrows the chemical potentials' range or fixes them.", "At a charge of +1 the defect can capture an electron from the conduction-band bottom, which frees 3.30 eV. Its luminescence isn't settled, since its levels aren't, so these numbers are only for information. The atoms then move, by 6.1 amu^½ Å in mass-weighted distance, and give 1.38 eV to phonons, so the emission peaks at 1.92 eV. Of that relaxation, 0.33 eV is the correction for the cell's size, mostly for the ions' polarisation beyond it. The motion and its forces are only those within the cell. By the forces that set off that motion, the phonons' mean energy is 58 meV, and so the Huang–Rhys factor is 24. That makes the band 0.67 eV wide at half its height in the cold, and 0.74 eV at 300 K. The two states' parabolas cross 0.67 eV up, which is the classical barrier to capture without light. Any error in HSE06's gap passes into these energies.", "At a charge of −2 at least one starting structure didn't settle, or rearranged the whole cell, and is left out. That near the conduction-band bottom, and at so high a charge, (−1/−2) may not lie in the gap at all, given the error of the correction for the cell's size.", "These further numbers aren't settled. Another state at a charge of −2 isn't counted, since the whole cell rearranged. If it is counted, then by r²SCAN's own states, at +2, +1, 0, −1 and −2, without the trapped one, (0/−2) lies 0.74 eV below the conduction-band bottom.", "The remaining notes are on the crystal's structure and ground state.", "Learned potentials relaxed some other structures of this formula and put them higher, and DFT didn't calculate them, so one may still be lower."], "on_the_method": {"known_error": "This sort of defect wasn't checked systematically, but donors' levels deeper than 0.1 eV were 0.4 eV from measured ones on average, and anion vacancies' 0.6 eV; formation energies were 0.5 eV off for Schottky and Frenkel pairs, nearly all in halides, and a like calculation of neutral oxygen vacancies was 0.8 eV off."}}, "run_times": {"this_property": ["Our DFT code, r²SCAN single point, 2 runs (64 atoms): 30 s (3×3×3 k-mesh) and 2.2 min (54 k-points) on 4 vCPUs (Intel Xeon).", "Our DFT code, HSE06 single point (64 atoms, 4 k-points): 5.3 min on 32 vCPUs (Intel Xeon).", "Our DFT code, r²SCAN single point with band energies (64 atoms, 16 k-points, bands at 4 k-points): 25 s on 16 vCPUs (Intel Xeon).", "Our DFT code, r²SCAN DFPT Γ-point phonons, permittivity and Born charges with their ground state (64 atoms, 3×3×3 k-mesh, further k-points of its own for the field's response): 9.2 min on 16 vCPUs (AMD EPYC).", "pydefect, finite-size charge corrections, 26 runs: 2 to 4 s each on 4 vCPUs (AMD EPYC), summing to 70 s.", "Its runs, timed or not, include those on the perfect crystal, and any on an element, but not those behind its hull of competing phases."]}}